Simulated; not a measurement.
{"material": "amorphous SiO₂/largely crystalline HfO₂ with an oxide layer of 75% Sc and 25% Al", "family": "dipole layers between amorphous silica and largely crystalline hafnia", "design": {"dopant": "Sc", "codopant": "Al", "share": 25}, "added_cations_1e14_per_cm2": {"Al": 1.81, "Sc": 5.44}, "method": "Learned potentials made this structure. NEP89 quenched the two films, and PET-MAD relaxed them, and then, with every mass set to 25 u, melted the middle of the stack at 5000 K, held it at 3200 K for 4.5 ps, cooled it to 1400 K in 9 ps and then to 100 K, and relaxed it. r²SCAN at 500 eV (PAW, Γ point, dipole correction) then relaxed it for up to 12 steps, towards 0.12 eV/Å. Atoms tagged 0 stayed where the potentials put them, and those tagged 2 moved as one body. The undoped stacks' and crystalline oxides' values were calculated beforehand in the DFT code, with the same PAW files. A threshold shift is the vacuum step of a blank, which is the same stack with a layer of HfO₂, less this stack's.", "check_against_measurements": "This method missed its check: for six elements, differences between mean shifts were 0.32 V off, where 0.25 was allowed and predicting no change gives 0.44. That supports a large change's direction, and not its size. The other quantities are unchecked. Measured with Al alone, in other stacks: +40 mV for each 10¹⁴/cm² (Suarez-Segovia et al., IEEE Electron Device Letters), and +0.12 V for 0.56 nm of its oxide (Zheng et al., IEEE Transactions on Electron Devices, 2022). Measured with Sc alone, in other stacks: −0.05 V for a whole film of its oxide, with fixed charge taken out (Adachi et al., ECS Transactions 11(4), 157, 2007).", "limits": "There is no silicon channel, gate metal or fixed charge, and the layer was put at the interface by hand. The potentials have no explicit long-range electrostatics. PET-MAD's energies favour large dipoles more than r²SCAN's do, so it probably exaggerates differences between layers. The slab's free faces can set its gap. The melt's height is fixed by an assumed volume for each oxide, which the added thickness mostly repeats.", "note": "This is one small glass. Its step scatters from glass to glass by 0.6 to 1.2 V, depending on the layer, so only the mean of many is a prediction. A state's shares are as the DFT code divides it among the atoms, and another division would give other shares.", "zero_of_the_shifts": "The blank only adds HfO₂ to HfO₂, which should shift nothing, yet its vacuum step lies 0.26 ± 0.05 V from that of the stack with no layer, for an unknown cause. So the zero of these shifts is unsure by about that much, and those from the blank were mostly more negative than the measured ones. This layer's mean shift is negative from the blank and positive from the stack with no layer, so the calculation doesn't show which way it moves a threshold.", "threshold_shift_of_all_cells_V": {"mean": -0.063, "standard_error": 0.067, "cells": 127, "mean_from_the_stack_with_no_layer": 0.198}, "r2SCAN": {"vacuum_step_hafnia_less_silica_eV": -1.749, "slab_gap_eV": 3.922, "highest_filled_state_shares": {"Si": 0.02, "O": 0.95, "Hf": 0.0, "Sc": 0.03, "Al": 0.0}, "lowest_empty_state_shares": {"Si": 0.0, "O": 0.4, "Hf": 0.6, "Sc": 0.0, "Al": 0.0}, "threshold_shift_V": 0.33, "largest_force_left_eV_per_angstrom": 0.107, "dopants": {"Al": {"effective_coordination_number": 3.98, "oxygen_bond_angstrom": 1.8, "share_of_its_oxygens_on_Si": 0.43, "share_of_its_oxygens_on_Hf": 0.43}, "Sc": {"effective_coordination_number": 4.33, "oxygen_bond_angstrom": 2.055, "share_of_its_oxygens_on_Si": 0.55, "share_of_its_oxygens_on_Hf": 0.41}}, "Si_O_Si_bridges": 40, "oxygens_on_one_Si": 15, "O_O_bonds": 0}, "structure_from_the_learned_potentials": {"cell_angstrom": [10.5, 10.5, 29.0], "elements": "Si O O Si Si Si Si O O Si Si O Si O O O O O O Si O O Si O O O O Si O Si O Si O O O O O O Si O O O Si O Si O Si Si O Si O Si Si O O Si O O O O O O O Si O Si O O O O O O O O O Hf Hf Hf O O O Hf O Hf O Hf O Hf Hf Hf O O O Hf O O Hf Hf O O Hf Hf O O O Hf O O Hf O O Hf O O O O O Hf Hf O O Hf O O Hf O O Hf Hf O O O O O O O O O O O Hf O O O O Sc Al Sc O Sc O O O O O O Sc Sc O Sc O Al O O", "tags": "00011000001101010111011001100101111101110100111110001101111001001010101012121222221222212211211211212121112211121121212211221222211121121121112211111111111111111111", "positions_angstrom": [[0.76, 0.581, 6.108], [4.452, 4.374, 8.274], [8.65, 3.185, 6.997], [4.658, 3.372, 15.417], [8.939, 5.633, 10.205], [4.683, 7.5, 6.807], [5.706, 1.906, 6.2], [0.191, 9.733, 6.814], [2.17, 0.05, 5.455], [8.631, 1.666, 6.408], [5.51, 7.377, 11.981], [4.453, 7.64, 10.76], [9.533, 9.768, 7.957], [10.366, 6.896, 14.58], [4.379, 6.017, 6.194], [8.532, 5.068, 11.641], [1.183, 1.844, 7.033], [1.601, 0.993, 10.845], [8.9, 2.521, 13.938], [5.508, 9.071, 14.509], [5.341, 3.475, 5.935], [5.785, 10.017, 9.366], [9.97, 1.429, 13.432], [3.704, 10.429, 7.71], [3.813, 7.754, 8.163], [3.286, 3.424, 10.873], [10.129, 6.78, 10.346], [9.352, 4.511, 7.6], [2.787, 3.875, 6.297], [1.197, 6.286, 13.875], [4.206, 8.718, 5.817], [1.494, 3.337, 14.517], [10.17, 10.164, 9.423], [8.314, 4.69, 15.398], [4.459, 10.334, 14.516], [4.953, 8.089, 13.33], [7.197, 1.58, 5.657], [6.711, 8.509, 11.452], [3.259, 4.225, 9.454], [5.957, 5.897, 12.237], [8.646, 0.603, 7.65], [4.889, 1.93, 16.264], [1.56, 3.396, 7.244], [2.054, 3.38, 8.789], [3.318, 7.31, 9.655], [2.513, 6.629, 14.741], [0.773, 7.657, 11.09], [3.009, 1.808, 11.133], [1.95, 8.087, 10.034], [7.62, 7.162, 7.956], [9.89, 1.242, 5.414], [4.726, 0.668, 8.74], [6.266, 9.924, 10.877], [3.984, 1.237, 9.971], [8.622, 8.436, 7.953], [0.234, 0.093, 10.899], [7.649, 6.531, 9.505], [3.656, 1.465, 12.536], [6.376, 0.718, 11.713], [9.582, 4.357, 9.197], [0.354, 4.46, 6.965], [0.233, 9.114, 11.656], [4.675, 0.869, 5.48], [4.265, 4.461, 6.649], [9.737, 0.944, 11.874], [3.661, 10.243, 6.085], [2.914, 5.757, 9.766], [8.454, 5.859, 7.372], [1.174, 4.67, 13.652], [5.608, 1.663, 7.817], [9.774, 0.047, 14.343], [6.298, 7.531, 7.069], [2.282, 5.005, 19.826], [6.514, 1.559, 23.583], [10.066, 8.534, 19.826], [5.076, 1.558, 22.058], [5.915, 1.595, 18.182], [10.331, 5.053, 22.053], [6.188, 10.307, 21.771], [8.958, 5.052, 23.522], [3.662, 6.813, 21.578], [10.326, 1.557, 22.055], [9.793, 3.638, 17.962], [5.073, 8.559, 22.063], [3.66, 10.311, 21.575], [7.661, 10.306, 23.156], [8.92, 3.298, 21.57], [3.43, 6.703, 19.521], [7.664, 6.806, 23.156], [7.664, 3.303, 23.154], [2.172, 1.206, 19.174], [4.594, 10.302, 17.881], [3.702, 8.563, 23.535], [0.783, 5.037, 18.386], [7.528, 5.078, 19.574], [8.914, 6.808, 21.571], [3.447, 10.202, 19.547], [8.673, 10.328, 19.368], [1.262, 8.558, 23.583], [4.909, 5.31, 19.934], [2.411, 6.808, 23.16], [8.491, 3.259, 19.434], [6.197, 3.306, 21.762], [9.979, 1.558, 19.705], [2.366, 8.95, 16.776], [3.145, 3.062, 19.537], [0.947, 3.305, 21.762], [6.519, 5.054, 23.583], [0.535, 1.847, 17.681], [7.533, 8.545, 19.55], [4.67, 6.847, 17.92], [2.413, 3.305, 23.157], [9.183, 1.609, 16.533], [2.052, 6.582, 17.808], [0.94, 6.807, 21.77], [4.851, 8.548, 19.858], [0.938, 10.309, 21.769], [8.617, 6.803, 19.412], [2.409, 10.309, 23.159], [8.954, 8.558, 23.526], [9.995, 6.744, 17.798], [6.079, 8.539, 18.059], [3.704, 1.558, 23.532], [3.669, 3.304, 21.574], [5.919, 5.001, 18.119], [6.189, 6.808, 21.772], [1.267, 5.055, 23.583], [10.325, 8.558, 22.055], [5.08, 5.055, 22.059], [10.164, 10.124, 17.74], [3.062, 3.298, 14.962], [10.074, 5.195, 19.975], [8.91, 10.308, 21.569], [7.084, 3.257, 17.855], [4.71, 1.41, 19.944], [6.514, 8.557, 23.586], [1.853, 3.385, 18.003], [5.321, 8.364, 15.971], [1.261, 1.561, 23.584], [7.429, 1.491, 19.663], [0.849, 8.386, 18.074], [5.042, 4.729, 16.224], [3.708, 5.056, 23.528], [8.954, 1.552, 23.528], [7.198, 10.324, 17.774], [3.387, 0.252, 16.189], [9.302, 10.396, 16.108], [3.433, 7.258, 16.258], [7.256, 6.789, 17.665], [8.668, 8.702, 13.881], [4.665, 3.325, 18.404], [1.363, 6.897, 12.365], [1.677, 1.046, 16.337], [0.459, 3.423, 15.788], [8.813, 8.722, 15.867], [0.985, 2.05, 13.616], [5.374, 1.328, 13.389], [8.741, 6.585, 15.863], [6.917, 9.748, 14.112], [7.452, 5.096, 13.315], [5.631, 3.187, 14.1], [9.172, 3.174, 15.59], [2.232, 8.542, 19.539], [7.756, 6.949, 14.086]]}, "structure_after_r2SCAN": {"cell_angstrom": [10.5, 10.5, 29.0], "elements": "Si O O Si Si Si Si O O Si Si O Si O O O O O O Si O O Si O O O O Si O Si O Si O O O O O O Si O O O Si O Si O Si Si O Si O Si Si O O Si O O O O O O O Si O Si O O O O O O O O O Hf Hf Hf O O O Hf O Hf O Hf O Hf Hf Hf O O O Hf O O Hf Hf O O Hf Hf O O O Hf O O Hf O O Hf O O O O O Hf Hf O O Hf O O Hf O O Hf Hf O O O O O O O O O O O Hf O O O O Sc Al Sc O Sc O O O O O O Sc Sc O Sc O Al O O", "tags": "00011000001101010111011001100101111101110100111110001101111001001010101012121222221222212211211211212121112211121121212211221222211121121121112211111111111111111111", "positions_angstrom": [[0.76, 0.581, 6.108], [4.452, 4.374, 8.274], [8.65, 3.185, 6.997], [4.676, 3.55, 15.062], [8.918, 5.625, 10.177], [4.683, 7.5, 6.807], [5.706, 1.906, 6.2], [0.191, 9.733, 6.814], [2.17, 0.05, 5.455], [8.631, 1.666, 6.408], [5.507, 7.396, 11.848], [4.389, 7.752, 10.719], [9.533, 9.768, 7.957], [10.382, 6.924, 14.388], [4.379, 6.017, 6.194], [8.516, 5.031, 11.594], [1.183, 1.844, 7.033], [1.657, 0.962, 10.851], [8.88, 2.63, 13.75], [5.545, 9.122, 14.311], [5.341, 3.475, 5.935], [5.81, 10.022, 9.309], [9.939, 1.526, 13.256], [3.704, 10.429, 7.71], [3.813, 7.754, 8.163], [3.308, 3.429, 10.858], [10.074, 6.81, 10.322], [9.352, 4.511, 7.6], [2.787, 3.875, 6.297], [1.195, 6.3, 13.678], [4.206, 8.718, 5.817], [1.486, 3.408, 14.266], [10.214, 10.173, 9.381], [8.238, 4.781, 15.191], [4.443, 10.316, 14.276], [4.998, 8.043, 13.242], [7.197, 1.58, 5.657], [6.723, 8.546, 11.38], [3.258, 4.239, 9.45], [5.92, 5.9, 12.013], [8.646, 0.603, 7.65], [5.002, 2.032, 15.764], [1.56, 3.396, 7.244], [2.054, 3.38, 8.789], [3.272, 7.333, 9.627], [2.513, 6.553, 14.563], [0.734, 7.704, 10.995], [3.05, 1.819, 11.144], [1.878, 8.115, 9.904], [7.62, 7.162, 7.956], [9.89, 1.242, 5.414], [4.726, 0.668, 8.74], [6.306, 9.969, 10.81], [4.013, 1.215, 9.992], [8.622, 8.436, 7.953], [0.259, 0.124, 10.843], [7.623, 6.526, 9.493], [3.726, 1.526, 12.544], [6.406, 0.772, 11.63], [9.582, 4.357, 9.197], [0.354, 4.46, 6.965], [0.178, 9.144, 11.611], [4.675, 0.869, 5.48], [4.265, 4.461, 6.649], [9.72, 1.024, 11.709], [3.661, 10.243, 6.085], [2.91, 5.772, 9.769], [8.454, 5.859, 7.372], [1.133, 4.703, 13.368], [5.608, 1.663, 7.817], [9.716, 0.152, 14.156], [6.298, 7.531, 7.069], [2.22, 5.148, 19.514], [6.472, 1.678, 23.245], [10.054, 8.638, 19.497], [5.034, 1.676, 21.72], [5.923, 1.709, 17.823], [10.289, 5.172, 21.715], [6.146, 10.425, 21.433], [8.917, 5.17, 23.184], [3.62, 6.932, 21.24], [10.284, 1.676, 21.716], [9.746, 3.784, 17.617], [5.031, 8.678, 21.725], [3.618, 10.43, 21.237], [7.619, 10.425, 22.817], [8.878, 3.416, 21.232], [3.372, 6.834, 19.199], [7.622, 6.924, 22.818], [7.622, 3.421, 22.815], [2.169, 1.368, 18.878], [4.587, 10.463, 17.54], [3.661, 8.682, 23.197], [0.752, 5.166, 18.057], [7.475, 5.192, 19.279], [8.872, 6.926, 21.233], [3.432, 10.358, 19.212], [8.667, 10.444, 19.044], [1.22, 8.677, 23.244], [4.803, 5.316, 19.592], [2.369, 6.926, 22.822], [8.466, 3.388, 19.104], [6.155, 3.424, 21.424], [9.954, 1.691, 19.398], [2.381, 9.045, 16.429], [3.165, 3.238, 19.186], [0.906, 3.424, 21.424], [6.478, 5.172, 23.245], [0.527, 1.969, 17.386], [7.524, 8.678, 19.247], [4.66, 6.952, 17.658], [2.371, 3.424, 22.819], [9.14, 1.721, 16.312], [2.041, 6.708, 17.497], [0.898, 6.926, 21.431], [4.82, 8.69, 19.539], [0.896, 10.427, 21.431], [8.594, 6.916, 19.09], [2.367, 10.427, 22.821], [8.913, 8.676, 23.188], [9.976, 6.862, 17.487], [6.072, 8.655, 17.776], [3.662, 1.677, 23.194], [3.627, 3.423, 21.236], [5.897, 5.112, 17.801], [6.147, 6.927, 21.434], [1.225, 5.174, 23.245], [10.283, 8.677, 21.717], [5.038, 5.174, 21.721], [10.156, 10.237, 17.441], [3.063, 3.428, 14.7], [10.023, 5.291, 19.64], [8.868, 10.427, 21.231], [7.065, 3.388, 17.535], [4.712, 1.554, 19.606], [6.473, 8.675, 23.248], [1.825, 3.523, 17.702], [5.389, 8.436, 15.776], [1.22, 1.68, 23.246], [7.407, 1.598, 19.302], [0.834, 8.506, 17.713], [5.039, 4.9, 15.892], [3.666, 5.175, 23.19], [8.912, 1.671, 23.19], [7.233, 10.422, 17.404], [3.35, 0.346, 15.856], [9.166, 10.498, 15.883], [3.468, 7.336, 15.963], [7.237, 6.892, 17.394], [8.655, 8.784, 13.621], [4.621, 3.39, 17.942], [1.435, 6.975, 12.222], [1.66, 1.165, 16.056], [0.451, 3.52, 15.537], [8.796, 8.796, 15.616], [0.978, 2.1, 13.409], [5.485, 1.408, 13.35], [8.713, 6.685, 15.592], [6.916, 9.886, 13.946], [7.33, 5.079, 13.172], [5.684, 3.434, 13.759], [9.146, 3.301, 15.403], [2.216, 8.699, 19.173], [7.739, 7.052, 13.841]]}, "run_times": ["melt and quench of 2 cells with the learned potential PET-MAD, 64 runs (164 atoms): 2,057 to 5,938 s each on 4 vCPUs (AMD EPYC, Intel Xeon).", "r²SCAN relaxation, 128 runs (164 atoms): 103 to 852 s each on 16 vCPUs (AMD EPYC, Intel Xeon).", "HSE06 single point, 4 runs (164 atoms): 403 to 654 s each on 16 vCPUs (AMD EPYC)."]}